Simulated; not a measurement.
{"formula": "Mg2SnS4", "space_group": "Pnma", "property": "Mössbauer parameters", "of": {"nucleus": "119Sn"}, "method": {"name": "r²SCAN", "program": "dft", "known_error": "In our tests its isomer shifts missed 27 measured ones by 0.12 mm/s on average, and its splittings were typically a quarter off, and too large for tin(II)."}, "notes": ["The parameters are for atoms at rest. Velocities are for the γ ray of 23.87 keV. The splitting has the sign of eQVzz, for the excited level's tabulated quadrupole moment Q of −132 mb (Stone, IAEA, INDC(NDS)-0833, 2021).", "The isomer shift is against CaSnO₃ or SnO₂, from the density at the nucleus by a straight line that is fitted to the measured shifts of 27 sites. How well it ranks similar crystals hasn't been tested.", "Spin–orbit coupling is left out, which can move the gradients at and beside Sn. In our tests it moved some heavy elements' by next to nothing, and Bi's in Bi₂Se₃ by over half.", "The remaining notes are on the crystal's structure and ground state.", "The gap in r²SCAN is typically 20 to 30% too narrow, by our tests."], "structure": {"cell": {"a": 13.011, "b": 7.541, "c": 6.242}, "sites": [["Mg", "4a", 0, 0, 0], ["Mg", "4c", 0.2306, 0.25, 0.4987], ["Sn", "4c", 0.41, 0.25, 0.9247], ["S", "4c", 0.0752, 0.25, 0.7511], ["S", "4c", 0.4078, 0.25, 0.3036], ["S", "8d", 0.1683, 0.5041, 0.2428]], "relaxed_in": "r²SCAN", "starting_structure": "a calculated one from the Materials Project"}, "values": {"sites": {"Sn": {"isomer_shift_mm_per_s": 1.31, "quadrupole_splitting_mm_per_s": 0.34, "Vzz_1e21_V_per_m2": -3.75, "asymmetry": 0.72, "Vzz_axis": "along c (towards a neighbouring S)"}}}, "ground_state": {"method": "r²SCAN", "program": "dft", "energy_above_hull_meV_per_atom": 10, "magnetic_order": "none"}, "notes_on_the_results": {"notes": ["By Löwdin's projections, Sn's valence shell holds 1.16 s and 2.00 p electrons, of which the p orbital along the axis of Vzz holds 0.68 electrons, and the two across it 0.66 each on average. These counts move charge from anions to cations, so they compare only between sites with like neighbours, and to about 0.03 electron. In our tests an imbalance of under 0.2 electron followed the gradient poorly. In a few test crystals an s electron was worth about +3.6 mm/s of shift, and a p electron −0.4."]}, "run_times": {"this_property": ["r²SCAN single point with electric field gradients (28 atoms, 64 k-points): 10 s on 16 vCPUs (AMD EPYC).", "r²SCAN single point (28 atoms, 64 k-points): 16 s on 16 vCPUs (AMD EPYC).", "Together these used 6.9 vCPU-minutes."]}}